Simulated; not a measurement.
{"formula": "Mn2Ni9Ir", "space_group": "P4/mmm", "property": "Bader charges", "method": {"name": "r²SCAN, with Bader's analysis of the density", "program": "our DFT code", "known_error": "In our tests on over 100 crystals, our DFT code's and VASP's mean charges of an element differed by 0.01 e in the median, and by about 0.3 e at most, in perchlorates, where our DFT code's match a calculation with all the electrons."}, "notes": ["Sites are numbered by element in the order of the structure's list, and are given only where an element's atoms differ by 0.05 e or more.", "A Bader charge is not an oxidation state: in a salt it's usually smaller, and in an alloy it also counts how the atoms share the space.", "Our own script averages the atoms' charges, and gives any maximum of the density on a bond between two like atoms of a non-metal or metalloid to those atoms.", "Electrons between the atoms, as in an electride, count as an atom's unless the density has a maximum there.", "The values leave out spin–orbit coupling.", "The remaining notes are on the crystal's structure and ground state.", "The magnetic orders were compared without spin–orbit coupling, which is strong on Ir, and can change which is lowest.", "r²SCAN can give a metal moments that are too large, or that the real one lacks, and can choose the wrong order."], "values": {"mean_charges_e": {"Mn": 0.68, "Ni": -0.09, "Ir": -0.52}, "charges_of_unlike_sites_e": {"Ni1": 0.16, "Ni2": -0.24, "Ni3": -0.21, "Ni4": -0.03}, "mean_basin_volumes_Å3": {"Mn": 10.2, "Ni": 11.2, "Ir": 16.0}}, "structure": {"cell": {"a": 3.57, "c": 10.723}, "sites": [["Mn", "2g", 0, 0, 0.3373], ["Ni", "1c", 0.5, 0.5, 0], ["Ni", "2e", 0, 0.5, 0.5], ["Ni", "2h", 0.5, 0.5, 0.3334], ["Ni", "4i", 0, 0.5, 0.1675], ["Ir", "1a", 0, 0, 0]], "relaxed_in": "r²SCAN", "starting_structure": "a calculated one from the Alexandria database"}, "ground_state": {"method": "r²SCAN", "program": "our DFT code", "energy_above_hull_meV_per_atom": 17, "magnetic_order": "ferromagnetic"}, "run_times": {"this_property": ["Our DFT code, r²SCAN single point with Bader charges (12 atoms, 600 k-points, spin-polarised): 62 s on 16 vCPUs (Intel Xeon)."]}}